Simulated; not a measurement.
{"formula": "TiPtCu", "space_group": "I4mm", "property": "electric field gradients and quadrupole couplings", "method": {"name": "r²SCAN", "program": "dft", "known_error": "These runs use's own PAW data, which differ from the ground state's."}, "notes": ["The gradients are for atoms at rest. Vzz is the tensor's principal value of largest size. A coupling is the size of eQVzz/h, for the isotope's tabulated quadrupole moment Q (Stone, IAEA, INDC(NDS)-0833, 2021).", "Spin–orbit coupling is left out, which can move the gradients at and beside Pt. In our tests it moved some heavy elements' by next to nothing, and Bi's in Bi₂Se₃ by over half.", "We haven't compared a gradient at Pt with measurement, so the known error doesn't cover it."], "caution": "Some of these results are doubtful; see the notes after them.", "values": {"sites": {"Ti": {"Vzz_1e21_V_per_m2": -0.72, "asymmetry": 0.0, "isotope": "49Ti", "quadrupole_coupling_size_MHz": 4.32, "highest_NQR_line_MHz": 0.925}, "Pt": {"Vzz_1e21_V_per_m2": -17.5, "asymmetry": 0.0, "Vzz_axis": "along c (along its bonds to Cu and Ti)"}, "Cu": {"Vzz_1e21_V_per_m2": -2.04, "asymmetry": 0.0, "isotope": "63Cu", "quadrupole_coupling_size_MHz": 10.9, "highest_NQR_line_MHz": 5.44}}}, "structure": {"cell": {"a": 3.267, "c": 8.078}, "sites": [["Ti", "2a", 0, 0, 0], ["Pt", "2a", 0, 0, 0.3402], ["Cu", "2a", 0, 0, 0.6694]], "relaxed_in": "r²SCAN", "starting_structure": "a calculated one, made by putting other elements into a structure from the Materials Project or the Crystallography Open Database and relaxing it with the learned potential PET-OMat"}, "ground_state": {"method": "r²SCAN", "program": "dft", "energy_above_hull_meV_per_atom": 0, "magnetic_order": "none"}, "notes_on_the_results": {"notes": ["By Löwdin's projections in the DFT code, Pt's d orbitals hold 9.00 electrons, and dxy + dx²−y² − (dxz + dyz)/2 − dz² is +0.06, with z along the axis of Vzz. These counts move charge from anions to cations, so they compare only between sites with like neighbours, and to about 0.03 electron. A positive imbalance makes Vzz more positive, but uneven p orbitals, which aren't counted, often outweigh it.", "The gradient at Pt is what is left of large parts that cancel.", "At Ti and Cu, a coarser mesh of k-points may change the gradient by up to a quarter, or by 0.04 × 10²¹ V/m² where it is small."]}, "run_times": {"this_property": ["r²SCAN single point with electric field gradients (3 atoms, 23,328 k-points): 47 s on 4 vCPUs (Intel Xeon).", "r²SCAN single point with electric field gradients on a coarser k-mesh as a check (3 atoms, 9,000 k-points): 27 s on 4 vCPUs (Intel Xeon).", "r²SCAN single point (3 atoms, 4,800 k-points): 33 s on 4 vCPUs (AMD EPYC).", "Together these used 7.1 vCPU-minutes."]}}